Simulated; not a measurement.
{"formula": "EuTe", "space_group": "Fm-3m", "property": "the electronic and static permittivities, Born charges and optical vibrations at Γ", "method": {"name": "the dielectric response, starting from the crystal as relaxed in r²SCAN0", "program": "our DFT code", "run_in": "PBEsol+U", "as_run": ["A magnet's response isn't set up here in r²SCAN0, and r²SCAN gave no gap of 0.3 eV or more, so the crystal was relaxed again in PBEsol+U, with a U of 8.8 eV on Eu. Its cell is then 5.1% smaller, and its gap on the k-mesh is 1.01 eV."], "in_general": "Perturbation theory gives the electronic permittivity and, except in most magnets, the Born charges. Where it can't take the ground state's functional, another stands in. Harmonic vibrations give the ions' part. Against measurements, r²SCAN's electronic permittivity was typically 5% off (HSE06's 2%), at worst 31% high or 66% low, and the top frequency 3%. Across 120 crystals, r²SCAN's static permittivity was typically 4% off below 20, and 21% above. Our DFT code gives the electrons' response and force constants. A repeat uses VASP. Our own scripts take slopes where runs give only forces or Berry phases, impose symmetry and sum rules, find the modes, and apply Gonze and Lee's formulas.", "caveats": ["In our tests on other crystals, without a U, PBEsol's electronic permittivity was typically 10% above measurement, and more at narrow gaps."]}, "caution": "Some of these results are doubtful; see the notes after them.", "structure": {"cell": {"a": 6.638}, "sites": [["Eu", "4a", 0, 0, 0], ["Te", "4b", 0.5, 0.5, 0.5]], "relaxed_in": "r²SCAN0", "starting_structure": "a measured one from the Crystallography Open Database"}, "values": {"electronic_permittivity": 7.51, "static_permittivity": 13.4, "refractive_index": 2.741, "birefringence": 0, "lowest_optical_vibration_at_Γ_in_cm⁻¹": 105, "highest_vibration_at_Γ_without_the_longitudinal_shift_in_cm⁻¹": 105, "highest_vibration_at_Γ_with_the_longitudinal_shift_in_cm⁻¹": 141}, "notes_on_the_results": {"notes": ["A magnet's response isn't set up here in r²SCAN0, and r²SCAN gave no gap of 0.3 eV or more, so the crystal was relaxed again in PBEsol+U, with a U of 8.8 eV on Eu. Its cell is then 5.1% smaller, and its gap on the k-mesh is 1.01 eV. In our tests on other crystals, without a U, PBEsol's electronic permittivity was typically 10% above measurement, and more at narrow gaps.", "Our DFT code calculated the response to a field and the vibrations at Γ by perturbation theory in PBEsol+U, for the relaxed crystal, in its magnetic order and averaged over that order's domains. The k-mesh may be coarse for the vibrations. It wasn't refined further, since a small error in their forces would change the static permittivity by under 4%.", "Electronic permittivity ε∞, with the ions held: 7.51. Well below the gap and above the vibrations, the mean gives a refractive index of 2.741.", "Born charges in e, as means over directions: Eu +2.53, Te −2.53.", "Static permittivity, with the ions free and the cell held: 13.4. The ions' part comes from the vibration at 105 cm⁻¹, whose kinetic energy is 54% Te and 46% Eu.", "Optical vibrations at Γ, without the longitudinal shift, in cm⁻¹: 105* (×3). Those marked * are infrared-active. With the field that a long polar wave brings, the highest frequency in any direction is 141 cm⁻¹."], "on_the_method": {"caveats": ["Our DFT code calculated the response to a field and the vibrations at Γ by perturbation theory in PBEsol+U, for the relaxed crystal, in its magnetic order and averaged over that order's domains. The k-mesh may be coarse for the vibrations. It wasn't refined further, since a small error in their forces would change the static permittivity by under 4%."]}}, "run_times": {"this_calculation": ["Our DFT code, r²SCAN single point (4 atoms, 64 k-points, spin-polarised): 11 s on 4 vCPUs (Intel Xeon).", "Our DFT code, r²SCAN relaxation (4 atoms, 256 k-points, spin-polarised, 6 steps): 78 s on 4 vCPUs (Intel Xeon).", "Our DFT code, r²SCAN relaxation (4 atoms, 1,372 k-points, spin-polarised, 3 steps): 25 s on 16 vCPUs (AMD EPYC).", "Our DFT code, PBEsol+U single point, 2 runs (4 atoms, spin-polarised): 3 s (64 k-points) and 6 s (256 k-points) on 4 vCPUs (Intel Xeon).", "Our DFT code, PBEsol+U relaxation (4 atoms, 64 k-points, spin-polarised, 7 steps): 11 s on 4 vCPUs (Intel Xeon).", "Our DFT code, PBEsol+U single point with band energies, 2 runs (4 atoms, 256 k-points, spin-polarised): 6 s (bands at 9 k-points) and 9 s (bands at 48 k-points) on 4 vCPUs (Intel Xeon).", "Our DFT code, PBEsol+U DFPT Γ-point phonons, permittivity and Born charges with their ground state (4 atoms, 108 k-points, 144-point k-mesh for the field's response in a reduced basis, spin-polarised): 3.8 min on 4 vCPUs (Intel Xeon).", "Together these used 30 vCPU-minutes."]}}